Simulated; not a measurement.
{"material": "amorphous SiO₂/largely crystalline HfO₂ with an oxide layer of 75% Ti and 25% Sn", "family": "dipole layers between amorphous silica and largely crystalline hafnia", "design": {"dopant": "Sn", "codopant": "Ti", "share": 75}, "added_cations_1e14_per_cm2": {"Sn": 1.81, "Ti": 5.44}, "method": "Learned potentials made this structure. NEP89 quenched the two films, and PET-MAD relaxed them, and then, with every mass set to 25 u, melted the middle of the stack at 5000 K, held it at 3200 K for 4.5 ps, cooled it to 1400 K in 9 ps and then to 100 K, and relaxed it. r²SCAN at 500 eV (PAW, Γ point, dipole correction) then relaxed it for up to 12 steps, towards 0.12 eV/Å. Atoms tagged 0 stayed where the potentials put them, and those tagged 2 moved as one body. The undoped stacks' and crystalline oxides' values were calculated beforehand in the DFT code, with the same PAW files. A threshold shift is the vacuum step of a blank, which is the same stack with a layer of HfO₂, less this stack's.", "check_against_measurements": "This method missed its check: for six elements, differences between mean shifts were 0.32 V off, where 0.25 was allowed and predicting no change gives 0.44. That supports a large change's direction, and not its size. The other quantities are unchecked. No measured shift was compared for Sn. Measured with Ti alone, in other stacks: about +0.25 V for 1 nm of its oxide (Maeng et al., Applied Physics Letters 96, 082905, 2010).", "limits": "There is no silicon channel, gate metal or fixed charge, and the layer was put at the interface by hand. The potentials have no explicit long-range electrostatics. PET-MAD's energies favour large dipoles more than r²SCAN's do, so it probably exaggerates differences between layers. The slab's free faces can set its gap. The melt's height is fixed by an assumed volume for each oxide, which the added thickness mostly repeats.", "note": "This is one small glass. Its step scatters from glass to glass by 0.6 to 1.2 V, depending on the layer, so only the mean of many is a prediction. A state's shares are as the DFT code divides it among the atoms, and another division would give other shares.", "zero_of_the_shifts": "The blank only adds HfO₂ to HfO₂, which should shift nothing, yet its vacuum step lies 0.26 ± 0.05 V from that of the stack with no layer, for an unknown cause. So the zero of these shifts is unsure by about that much, and those from the blank were mostly more negative than the measured ones. This layer's mean shift is negative from the blank and positive from the stack with no layer, so the calculation doesn't show which way it moves a threshold.", "threshold_shift_of_all_cells_V": {"mean": -0.15, "standard_error": 0.065, "cells": 123, "mean_from_the_stack_with_no_layer": 0.126}, "r2SCAN": {"vacuum_step_hafnia_less_silica_eV": -1.403, "slab_gap_eV": 2.625, "highest_filled_state_shares": {"O": 0.95, "Si": 0.0, "Hf": 0.05, "Ti": 0.0, "Sn": 0.0}, "lowest_empty_state_shares": {"O": 0.2, "Si": 0.01, "Hf": 0.0, "Ti": 0.75, "Sn": 0.03}, "threshold_shift_V": -0.167, "largest_force_left_eV_per_angstrom": 0.104, "dopants": {"Sn": {"effective_coordination_number": 4.83, "oxygen_bond_angstrom": 2.019, "share_of_its_oxygens_on_Si": 0.3, "share_of_its_oxygens_on_Hf": 0.4}, "Ti": {"effective_coordination_number": 3.95, "oxygen_bond_angstrom": 1.829, "share_of_its_oxygens_on_Si": 0.27, "share_of_its_oxygens_on_Hf": 0.55}}, "Si_O_Si_bridges": 43, "oxygens_on_one_Si": 10, "O_O_bonds": 0}, "structure_from_the_learned_potentials": {"cell_angstrom": [10.5, 10.5, 29.0], "elements": "O Si Si O O Si Si O O Si O O O O O O Si Si O O O O O Si O O O O O Si O O Si Si Si O O O O O Si O Si O O Si O Si O O O O O O Si Si Si O Si O Si O O O O O Si Si Si O O O O O O O Hf O O Hf Hf O Hf O Hf O O Hf O O O Hf O O Hf O Hf O O Hf O O O O Hf O O O Hf Hf O O O Hf O Hf O Hf O O O Hf O Hf O Hf O O O Hf O O Hf O O Hf O Hf O O O Hf O O O O O O Ti O Ti O Sn O O Ti O O Ti O O Ti O O Sn Ti O O", "tags": "011101101001001000001100111100000101100011010011010001100011010011011000122121121211212112122221111211222212211222212111211221121211122122112122111111111111111111111111", "positions_angstrom": [[3.617, 1.126, 7.398], [1.67, 1.876, 10.649], [8.638, 1.684, 12.12], [8.579, 1.292, 10.512], [2.63, 7.328, 5.571], [6.955, 5.574, 11.646], [5.802, 1.832, 11.46], [6.095, 4.151, 5.808], [0.498, 6.847, 17.429], [1.507, 3.139, 6.194], [9.418, 0.23, 6.025], [1.841, 8.245, 9.974], [2.141, 4.634, 5.955], [0.182, 6.115, 6.017], [6.047, 2.796, 10.18], [10.441, 2.784, 5.862], [6.279, 2.517, 5.999], [1.749, 6.162, 6.347], [7.219, 9.412, 6.877], [8.988, 1.961, 7.948], [4.6, 2.266, 12.482], [9.247, 3.055, 12.737], [2.459, 2.173, 5.297], [8.832, 9.543, 6.978], [7.355, 6.758, 12.672], [4.564, 8.308, 11.103], [9.937, 7.524, 10.935], [3.831, 9.898, 12.966], [9.32, 8.074, 6.582], [2.61, 7.685, 8.667], [4.846, 8.746, 6.338], [6.202, 2.205, 7.598], [6.778, 5.261, 6.799], [0.609, 0.189, 12.924], [9.443, 6.507, 6.953], [0.419, 1.32, 9.78], [7.069, 1.672, 12.465], [1.699, 2.822, 7.789], [9.465, 6.393, 8.585], [7.808, 2.2, 5.547], [0.936, 8.01, 11.29], [5.926, 6.17, 10.539], [3.26, 8.761, 6.115], [0.436, 5.248, 10.454], [5.09, 1.649, 5.282], [9.194, 1.832, 6.323], [2.941, 1.404, 9.783], [5.048, 9.617, 11.946], [9.324, 9.931, 8.476], [8.33, 5.325, 10.8], [3.969, 6.852, 8.981], [2.619, 8.9, 7.592], [6.53, 4.688, 8.299], [1.612, 1.225, 12.136], [6.657, 7.874, 13.574], [3.077, 2.262, 8.425], [6.088, 8.315, 7.244], [6.265, 6.781, 6.754], [9.613, 6.098, 10.173], [2.082, 3.386, 10.957], [3.602, 1.123, 5.767], [6.19, 4.423, 12.46], [8.343, 5.433, 6.454], [1.749, 6.509, 7.955], [9.548, 0.536, 12.865], [4.744, 3.729, 17.968], [5.746, 3.326, 8.676], [9.444, 0.966, 9.171], [5.173, 7.405, 9.904], [5.972, 8.356, 8.877], [3.092, 10.142, 5.264], [4.138, 3.494, 8.525], [9.98, 9.59, 16.07], [0.198, 7.861, 21.712], [0.246, 9.612, 23.667], [6.935, 9.62, 20.128], [1.612, 9.611, 22.192], [5.288, 4.613, 15.164], [4.61, 6.418, 17.527], [6.861, 2.604, 22.21], [0.619, 7.79, 19.422], [5.45, 0.859, 21.722], [3.338, 1.206, 13.876], [7.659, 8.091, 14.81], [9.453, 4.355, 23.302], [1.798, 7.012, 12.286], [8.305, 9.608, 23.732], [9.099, 5.968, 17.115], [2.129, 4.608, 18.14], [7.972, 4.354, 21.924], [5.987, 0.241, 17.657], [6.861, 6.105, 22.21], [3.048, 9.609, 23.726], [8.307, 6.108, 23.732], [1.612, 2.61, 22.189], [3.533, 5.397, 12.844], [4.638, 7.37, 19.601], [4.372, 9.456, 19.512], [6.746, 2.4, 19.881], [6.864, 9.606, 22.206], [1.449, 9.686, 20.055], [0.952, 1.054, 18.296], [5.491, 2.604, 23.683], [5.446, 4.354, 21.724], [1.611, 6.111, 22.192], [2.727, 7.861, 21.908], [9.365, 6.519, 19.368], [7.976, 7.856, 21.919], [9.451, 7.857, 23.302], [3.488, 3.838, 19.475], [9.574, 9.238, 19.458], [5.447, 7.85, 21.723], [8.306, 2.604, 23.736], [9.453, 0.858, 23.301], [5.492, 6.102, 23.683], [0.614, 0.692, 16.292], [0.196, 4.359, 21.71], [5.652, 0.666, 19.568], [7.54, 0.25, 15.371], [8.015, 7.908, 17.433], [0.248, 2.61, 23.668], [8.058, 2.956, 18.389], [3.828, 1.55, 19.234], [4.194, 4.358, 23.304], [5.491, 9.606, 23.673], [0.331, 4.328, 19.57], [1.28, 6.062, 20.166], [2.73, 0.858, 21.906], [9.506, 2.735, 19.946], [4.194, 7.857, 23.304], [4.736, 1.148, 15.19], [2.585, 7.923, 18.54], [2.77, 10.393, 18.633], [2.726, 4.363, 21.908], [0.247, 6.108, 23.669], [10.045, 0.757, 19.615], [0.2, 0.864, 21.71], [4.196, 0.857, 23.303], [2.454, 10.448, 16.693], [1.706, 2.953, 20.084], [7.978, 0.857, 21.916], [7.959, 7.976, 19.434], [3.049, 2.609, 23.719], [3.049, 6.111, 23.723], [3.139, 3.151, 14.202], [9.707, 4.203, 17.899], [3.846, 5.702, 20.052], [5.395, 0.34, 10.952], [3.383, 7.092, 13.645], [6.891, 2.808, 16.689], [8.236, 9.264, 16.06], [0.812, 9.289, 12.222], [2.516, 6.397, 17.207], [2.683, 6.821, 15.226], [0.795, 4.638, 13.727], [4.64, 4.013, 13.586], [1.393, 0.334, 14.339], [7.315, 5.102, 17.699], [6.23, 1.206, 16.178], [8.785, 1.128, 18.054], [5.12, 7.409, 13.979], [9.903, 3.753, 14.381], [10.447, 2.407, 15.47], [6.424, 9.239, 12.734], [1.611, 4.946, 12.006], [5.652, 4.846, 16.96], [9.12, 5.113, 15.344], [6.509, 6.67, 19.886]]}, "structure_after_r2SCAN": {"cell_angstrom": [10.5, 10.5, 29.0], "elements": "O Si Si O O Si Si O O Si O O O O O O Si Si O O O O O Si O O O O O Si O O Si Si Si O O O O O Si O Si O O Si O Si O O O O O O Si Si Si O Si O Si O O O O O Si Si Si O O O O O O O Hf O O Hf Hf O Hf O Hf O O Hf O O O Hf O O Hf O Hf O O Hf O O O O Hf O O O Hf Hf O O O Hf O Hf O Hf O O O Hf O Hf O Hf O O O Hf O O Hf O O Hf O Hf O O O Hf O O O O O O Ti O Ti O Sn O O Ti O O Ti O O Ti O O Sn Ti O O", "tags": "011101101001001000001100111100000101100011010011010001100011010011011000122121121211212112122221111211222212211222212111211221121211122122112122111111111111111111111111", "positions_angstrom": [[3.617, 1.126, 7.398], [1.636, 1.911, 10.63], [8.567, 1.66, 12.076], [8.526, 1.248, 10.482], [2.63, 7.328, 5.571], [6.909, 5.547, 11.625], [5.75, 1.808, 11.432], [6.095, 4.151, 5.808], [0.258, 6.767, 17.304], [1.507, 3.139, 6.194], [9.418, 0.23, 6.025], [1.822, 8.231, 9.961], [2.141, 4.634, 5.955], [0.182, 6.115, 6.017], [6.036, 2.783, 10.173], [10.441, 2.784, 5.862], [6.279, 2.517, 5.999], [1.749, 6.162, 6.347], [7.219, 9.412, 6.877], [8.988, 1.961, 7.948], [4.52, 2.239, 12.416], [9.191, 3.044, 12.639], [2.459, 2.173, 5.297], [8.832, 9.543, 6.978], [7.279, 6.748, 12.639], [4.557, 8.277, 11.102], [9.9, 7.496, 10.92], [3.759, 9.898, 12.907], [9.32, 8.074, 6.582], [2.61, 7.685, 8.667], [4.846, 8.746, 6.338], [6.202, 2.205, 7.598], [6.778, 5.261, 6.799], [0.529, 0.185, 12.849], [9.443, 6.507, 6.953], [0.383, 1.355, 9.771], [7.007, 1.654, 12.447], [1.699, 2.822, 7.789], [9.465, 6.393, 8.585], [7.808, 2.2, 5.547], [0.896, 7.993, 11.257], [5.894, 6.132, 10.504], [3.26, 8.761, 6.115], [0.394, 5.211, 10.463], [5.09, 1.649, 5.282], [9.194, 1.832, 6.323], [2.913, 1.416, 9.784], [5.004, 9.606, 11.926], [9.324, 9.931, 8.476], [8.289, 5.305, 10.79], [3.969, 6.852, 8.981], [2.619, 8.9, 7.592], [6.53, 4.688, 8.299], [1.537, 1.248, 12.108], [6.594, 7.856, 13.556], [3.077, 2.262, 8.425], [6.088, 8.315, 7.244], [6.265, 6.781, 6.754], [9.578, 6.069, 10.166], [2.079, 3.406, 10.958], [3.602, 1.123, 5.767], [6.135, 4.398, 12.437], [8.343, 5.433, 6.454], [1.749, 6.509, 7.955], [9.468, 0.519, 12.839], [4.553, 3.729, 17.95], [5.746, 3.326, 8.676], [9.424, 0.96, 9.161], [5.173, 7.395, 9.895], [5.972, 8.356, 8.877], [3.092, 10.142, 5.264], [4.138, 3.494, 8.525], [9.885, 9.555, 16.077], [-0.092, 7.8, 21.59], [-0.044, 9.551, 23.545], [6.659, 9.548, 20.005], [1.322, 9.549, 22.07], [5.109, 4.614, 15.106], [4.366, 6.408, 17.451], [6.571, 2.542, 22.088], [0.364, 7.745, 19.308], [5.16, 0.797, 21.6], [3.238, 1.192, 13.81], [7.626, 8.05, 14.772], [9.163, 4.293, 23.18], [1.742, 7.012, 12.277], [8.015, 9.547, 23.61], [8.856, 5.928, 16.992], [1.917, 4.566, 18.035], [7.682, 4.292, 21.802], [5.722, 0.166, 17.535], [6.571, 6.043, 22.088], [2.758, 9.547, 23.604], [8.017, 6.046, 23.61], [1.322, 2.548, 22.067], [3.479, 5.396, 12.784], [4.387, 7.346, 19.514], [4.092, 9.435, 19.446], [6.464, 2.364, 19.809], [6.574, 9.544, 22.084], [1.177, 9.638, 19.949], [0.671, 0.98, 18.184], [5.201, 2.542, 23.561], [5.155, 4.292, 21.602], [1.321, 6.049, 22.07], [2.437, 7.8, 21.786], [9.117, 6.456, 19.253], [7.685, 7.794, 21.797], [9.161, 7.795, 23.18], [3.255, 3.817, 19.418], [9.308, 9.173, 19.352], [5.157, 7.788, 21.601], [8.015, 2.542, 23.614], [9.163, 0.796, 23.179], [5.202, 6.041, 23.561], [0.496, 0.683, 16.174], [-0.095, 4.298, 21.589], [5.411, 0.616, 19.444], [7.466, 0.223, 15.323], [7.792, 7.865, 17.355], [-0.042, 2.548, 23.546], [7.801, 2.928, 18.348], [3.59, 1.526, 19.142], [3.904, 4.296, 23.182], [5.2, 9.545, 23.551], [0.083, 4.279, 19.447], [1.012, 6.012, 20.042], [2.439, 0.797, 21.784], [9.265, 2.68, 19.841], [3.904, 7.796, 23.182], [4.69, 1.182, 15.054], [2.304, 7.919, 18.401], [2.525, 10.396, 18.558], [2.435, 4.301, 21.786], [-0.043, 6.046, 23.547], [9.769, 0.685, 19.509], [-0.09, 0.802, 21.588], [3.905, 0.795, 23.181], [2.353, 10.545, 16.599], [1.459, 2.906, 19.963], [7.688, 0.795, 21.794], [7.709, 7.895, 19.351], [2.758, 2.548, 23.597], [2.758, 6.05, 23.602], [3.004, 3.139, 14.079], [9.439, 4.161, 17.796], [3.551, 5.711, 19.979], [5.362, 0.314, 10.918], [3.321, 7.075, 13.622], [6.705, 2.788, 16.624], [8.132, 9.246, 16.039], [0.749, 9.313, 12.115], [2.281, 6.361, 17.126], [2.549, 6.803, 15.165], [0.681, 4.676, 13.724], [4.549, 3.979, 13.516], [1.299, 0.28, 14.268], [7.072, 5.108, 17.615], [6.127, 1.165, 16.111], [8.428, 1.052, 18.035], [5.058, 7.396, 13.98], [9.772, 3.751, 14.297], [10.31, 2.4, 15.376], [6.361, 9.238, 12.748], [1.552, 4.934, 12.023], [5.418, 4.852, 16.91], [8.899, 5.058, 15.234], [6.239, 6.6, 19.78]]}, "run_times": ["melt and quench of 2 cells with the learned potential PET-MAD, 64 runs (168 atoms): 2,200 to 5,316 s each on 4 vCPUs (AMD EPYC, Intel Xeon).", "r²SCAN relaxation, 128 runs (168 atoms): 105 to 1,274 s each on 16 vCPUs (AMD EPYC, Intel Xeon).", "HSE06 single point, 4 runs (168 atoms): 670 to 1,073 s each on 16 vCPUs (AMD EPYC, Intel Xeon)."]}